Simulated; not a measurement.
{"formula": "Y3BBi", "space_group": "Cmmm", "property": "electric field gradients and quadrupole couplings", "method": {"name": "r²SCAN+rVV10", "program": "dft", "known_error": "In our tests on 74 crystals, none a known magnet or with a U, 83 quadrupole couplings lay typically 10% from the measured ones, but small ones can be far off, and in four salts with nearly degenerate d orbitals Fe's Mössbauer splittings were mostly 1.6 to 3 times too large."}, "notes": ["The gradients are for atoms at rest. Vzz is the tensor's principal value of largest size. A coupling is the size of eQVzz/h, for the isotope's tabulated quadrupole moment Q (Stone, IAEA, INDC(NDS)-0833, 2021, and for Bi arXiv:2503.19488). A site's number counts its element's sites in the structure's order. The gradients are calculated with harder PAW data than usual, which can change the gradients at elements other than Bi by about a tenth.", "Spin–orbit coupling is left out, which can move the gradients at and beside Bi. In our tests it moved some heavy elements' by next to nothing, and Bi's in Bi₂Se₃ by over half.", "The gradients are those of the magnetic state, whose order, uneven filling of the orbitals or slight distortion can give a site a gradient or an asymmetry that the structure's symmetry forbids. Where it makes a site's atoms differ, the largest is given. An NQR line leaves out the hyperfine field of that order, which would split it."], "caution": "Some of these results are doubtful; see the notes after them.", "structure": {"cell": {"a": 6.97, "b": 14.783, "c": 4.99}, "sites": [["Y", "4e", 0.25, 0.25, 0], ["Y", "4g", 0.2494, 0, 0], ["Y", "4j", 0, 0.1295, 0.5], ["B", "4i", 0, 0.125, 0], ["Bi", "4j", 0, 0.361, 0.5]], "relaxed_in": "r²SCAN+rVV10", "starting_structure": "a calculated one from the Open Quantum Materials Database"}, "values": {"sites": {"Y1": {"Vzz_1e21_V_per_m2": -25.1, "asymmetry": 0.06}, "Y2": {"Vzz_1e21_V_per_m2": -8.31, "asymmetry": 0.9}, "Y3": {"Vzz_1e21_V_per_m2": -23.9, "asymmetry": 0.24}, "B": {"Vzz_1e21_V_per_m2": -0.15, "asymmetry": 0.05, "isotope": "11B", "quadrupole_coupling_size_MHz": 0.149, "highest_NQR_line_MHz": 0.075}, "Bi": {"Vzz_1e21_V_per_m2": 6.51, "asymmetry": 0.2, "Vzz_axis": "along c", "isotope": "209Bi", "quadrupole_coupling_size_MHz": 66.4, "highest_NQR_line_MHz": 11.0}}}, "ground_state": {"method": "r²SCAN+rVV10", "program": "dft", "energy_above_hull_meV_per_atom": 101, "magnetic_order": "ferromagnetic", "kind_of_order_is_decided_in_this_method": false}, "notes_on_the_results": {"notes": ["By Löwdin's projections, Bi's p orbital along the axis of Vzz holds 1.28 electrons, and the two across it 1.29 each on average. These counts move charge from anions to cations, so they compare only between sites with like neighbours, and to about 0.03 electron. In our tests an imbalance of under 0.2 electron followed the gradient poorly.", "At Y1, Y2, Y3 and B, a coarser mesh of k-points may change the gradient by up to a quarter, or by 0.04 × 10²¹ V/m² where it is small.", "Where the asymmetry is near 1, Vzz's sign and axis say little.", "The remaining notes are on the crystal's structure and ground state.", "The magnetic order is undecided, since a rougher run with opposed spins, which are slight within the atomic spheres, ended near or below parallel spins and wasn't followed up. DFT often gives a metal weak moments that the real one lacks, so this one's may not be real."]}, "run_times": {"this_property": ["r²SCAN+rVV10 single point with electric field gradients, 2 runs (10 atoms, spin-polarised, 800 eV cutoff): 2.8 min (1,536 k-points) and 9.8 min (880 k-points) on 16 vCPUs.", "r²SCAN+rVV10 single point (10 atoms, 360 k-points, spin-polarised): 19 s on 16 vCPUs (AMD EPYC).", "Together these used 3.4 vCPU-hours."]}}